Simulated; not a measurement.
{"formula": "NdAl3(BO3)4", "space_group": "R32", "property": "shifts of the vibrations at Γ with pressure", "method": {"name": "harmonic modes at Γ, from force constants by perturbation theory in r²SCAN, in cells with 2% less and more volume, with the shape and atoms relaxed", "program": "Our DFT code, with our own scripts for the modes and their slopes", "known_error": "In our tests on 14 insulators without moments, half of 62 measured slopes, all under 10 cm⁻¹ per GPa, were met within 0.4, and nine in ten within 1.1."}, "notes": ["A Grüneisen parameter is −d ln ν/d ln V, and a slope is that times the frequency over the bulk modulus, both at zero pressure and 0 K.", "Under 50 cm⁻¹ neither a Grüneisen parameter nor a slope counts as a value, since a small error in the forces can change them much.", "In our tests, two codes' Grüneisen parameters differed by up to 0.15 for lines above 170 cm⁻¹, and mostly by up to 0.4 for those from 90 to 150, and none under 90 was compared. For a line near 90 cm⁻¹ that pressure softens fast, they were −5.9 and −4.4.", "Polar modes are taken at their transverse frequencies.", "Our tests of these vibrations against measurement had no crystal with a partly filled 4f shell in the core.", "The remaining notes are on the crystal's structure and ground state.", "Nd is calculated as trivalent, with its 4f electrons held in the core, so their moment and levels are left out. Its PAW file is pslibrary's, regenerated with an added f projector that was set by agreement with VASP.", "The gap in r²SCAN is usually too narrow, but the 4f levels that are left out, above all Pr's and Tb's, can really lie inside a wide gap, and make the real one narrower still."], "structure": {"cell": {"a": 9.34, "c": 7.308}, "sites": [["Nd", "3a", 0, 0, 0], ["Al", "9d", 0.4437, 0, 0], ["B", "3b", 0, 0, 0.5], ["B", "9e", 0.5588, 0, 0.5], ["O", "9e", 0.1487, 0, 0.5], ["O", "9e", 0.4101, 0, 0.5], ["O", "18f", 0.0339, 0.8133, 0.1927]], "relaxed_in": "r²SCAN", "starting_structure": "a calculated one from the Materials Project"}, "values": {"highest_mode_slope_cm-1_per_GPa": 5.0, "highest_mode_gruneisen_parameter": 0.7, "least_gruneisen_parameter_of_modes_from_50_cm-1": -0.06, "modes": [{"frequency_cm-1": 50, "symmetry": "A2", "allowed_in": "infrared", "gruneisen_parameter": null, "slope_cm-1_per_GPa": null, "kinetic_energy_and_motion": "Nd 46%, O 43%"}, {"frequency_cm-1": 108, "symmetry": "E", "allowed_in": "Raman and infrared", "gruneisen_parameter": 0.1, "slope_cm-1_per_GPa": 0.1, "kinetic_energy_and_motion": "Nd 55%, O 31%"}, {"frequency_cm-1": 217, "symmetry": "E", "allowed_in": "Raman and infrared", "gruneisen_parameter": 0.21, "slope_cm-1_per_GPa": 0.2, "kinetic_energy_and_motion": "O 76%; shifts BO₃ groups"}, {"frequency_cm-1": 218, "symmetry": "A2", "allowed_in": "infrared", "gruneisen_parameter": 0.36, "slope_cm-1_per_GPa": 0.4, "kinetic_energy_and_motion": "O 92%; turns BO₃ groups"}, {"frequency_cm-1": 253, "symmetry": "A1", "allowed_in": "Raman", "gruneisen_parameter": 0.36, "slope_cm-1_per_GPa": 0.5, "kinetic_energy_and_motion": "O 64%, Al 22%; shifts BO₃ groups"}, {"frequency_cm-1": 257, "symmetry": "E", "allowed_in": "Raman and infrared", "gruneisen_parameter": 0.51, "slope_cm-1_per_GPa": 0.7, "kinetic_energy_and_motion": "O 72%, Al 19%"}, {"frequency_cm-1": 260, "symmetry": "A2", "allowed_in": "infrared", "gruneisen_parameter": 0.54, "slope_cm-1_per_GPa": 0.7, "kinetic_energy_and_motion": "O 79%; turns BO₃ groups"}, {"frequency_cm-1": 291, "symmetry": "A2", "allowed_in": "infrared", "gruneisen_parameter": 1.29, "slope_cm-1_per_GPa": 2.0, "kinetic_energy_and_motion": "Al 62%, O 29%"}, {"frequency_cm-1": 302, "symmetry": "E", "allowed_in": "Raman and infrared", "gruneisen_parameter": 1.02, "slope_cm-1_per_GPa": 1.6, "kinetic_energy_and_motion": "O 70%, Al 19%; turns BO₃ groups"}, {"frequency_cm-1": 334, "symmetry": "E", "allowed_in": "Raman and infrared", "gruneisen_parameter": 0.5, "slope_cm-1_per_GPa": 0.9, "kinetic_energy_and_motion": "O 82%; turns BO₃ groups"}, {"frequency_cm-1": 338, "symmetry": "A2", "allowed_in": "infrared", "gruneisen_parameter": 1.43, "slope_cm-1_per_GPa": 2.5, "kinetic_energy_and_motion": "O 72%"}, {"frequency_cm-1": 371, "symmetry": "E", "allowed_in": "Raman and infrared", "gruneisen_parameter": 0.94, "slope_cm-1_per_GPa": 1.8, "kinetic_energy_and_motion": "O 57%, Al 39%"}, {"frequency_cm-1": 379, "symmetry": "A1", "allowed_in": "Raman", "gruneisen_parameter": 0.62, "slope_cm-1_per_GPa": 1.2, "kinetic_energy_and_motion": "O 59%, Al 39%"}, {"frequency_cm-1": 382, "symmetry": "A2", "allowed_in": "infrared", "gruneisen_parameter": 0.54, "slope_cm-1_per_GPa": 1.1, "kinetic_energy_and_motion": "O 52%, Al 35%"}, {"frequency_cm-1": 411, "symmetry": "E", "allowed_in": "Raman and infrared", "gruneisen_parameter": 1.25, "slope_cm-1_per_GPa": 2.7, "kinetic_energy_and_motion": "O 55%, Al 30%"}, {"frequency_cm-1": 418, "symmetry": "E", "allowed_in": "Raman and infrared", "gruneisen_parameter": 1.09, "slope_cm-1_per_GPa": 2.4, "kinetic_energy_and_motion": "O 89%; turns BO₃ groups"}, {"frequency_cm-1": 440, "symmetry": "A2", "allowed_in": "infrared", "gruneisen_parameter": 2.35, "slope_cm-1_per_GPa": 5.4, "kinetic_energy_and_motion": "O 69%, Al 17%; stretches Al–O"}, {"frequency_cm-1": 468, "symmetry": "E", "allowed_in": "Raman and infrared", "gruneisen_parameter": 2.18, "slope_cm-1_per_GPa": 5.3, "kinetic_energy_and_motion": "O 56%, Al 33%; stretches Al–O"}, {"frequency_cm-1": 472, "symmetry": "A2", "allowed_in": "infrared", "gruneisen_parameter": 2.26, "slope_cm-1_per_GPa": 5.6, "kinetic_energy_and_motion": "O 57%, Al 30%; stretches Al–O"}, {"frequency_cm-1": 476, "symmetry": "E", "allowed_in": "Raman and infrared", "gruneisen_parameter": 2.34, "slope_cm-1_per_GPa": 5.8, "kinetic_energy_and_motion": "Al 48%, O 45%; stretches Al–O"}, {"frequency_cm-1": 531, "symmetry": "E", "allowed_in": "Raman and infrared", "gruneisen_parameter": 1.96, "slope_cm-1_per_GPa": 5.4, "kinetic_energy_and_motion": "O 56%, Al 42%; stretches Al–O"}, {"frequency_cm-1": 556, "symmetry": "A1", "allowed_in": "Raman", "gruneisen_parameter": 2.06, "slope_cm-1_per_GPa": 6.0, "kinetic_energy_and_motion": "O 59%, Al 35%; stretches Al–O"}, {"frequency_cm-1": 610, "symmetry": "E", "allowed_in": "Raman and infrared", "gruneisen_parameter": 0.71, "slope_cm-1_per_GPa": 2.3, "kinetic_energy_and_motion": "O 84%; bends BO₃ groups"}, {"frequency_cm-1": 662, "symmetry": "A2", "allowed_in": "infrared", "gruneisen_parameter": 0.45, "slope_cm-1_per_GPa": 1.6, "kinetic_energy_and_motion": "O 68%, B 26%; bends BO₃ groups"}, {"frequency_cm-1": 667, "symmetry": "E", "allowed_in": "Raman and infrared", "gruneisen_parameter": 0.59, "slope_cm-1_per_GPa": 2.0, "kinetic_energy_and_motion": "O 81%, B 16%; bends BO₃ groups"}, {"frequency_cm-1": 673, "symmetry": "A1", "allowed_in": "Raman", "gruneisen_parameter": 0.73, "slope_cm-1_per_GPa": 2.6, "kinetic_energy_and_motion": "O 92%; bends BO₃ groups"}, {"frequency_cm-1": 688, "symmetry": "A2", "allowed_in": "infrared", "gruneisen_parameter": -0.06, "slope_cm-1_per_GPa": -0.2, "kinetic_energy_and_motion": "B 58%, O 39%; bends BO₃ groups"}, {"frequency_cm-1": 698, "symmetry": "E", "allowed_in": "Raman and infrared", "gruneisen_parameter": 0.52, "slope_cm-1_per_GPa": 1.9, "kinetic_energy_and_motion": "O 74%, B 22%; bends BO₃ groups"}, {"frequency_cm-1": 760, "symmetry": "E", "allowed_in": "Raman and infrared", "gruneisen_parameter": 0.22, "slope_cm-1_per_GPa": 0.9, "kinetic_energy_and_motion": "B 51%, O 47%; bends BO₃ groups"}, {"frequency_cm-1": 775, "symmetry": "A2", "allowed_in": "infrared", "gruneisen_parameter": 0.01, "slope_cm-1_per_GPa": 0.0, "kinetic_energy_and_motion": "B 68%, O 31%; bends BO₃ groups"}, {"frequency_cm-1": 949, "symmetry": "A1", "allowed_in": "Raman", "gruneisen_parameter": 0.8, "slope_cm-1_per_GPa": 4.0, "kinetic_energy_and_motion": "O 98%; stretches B–O symmetrically"}, {"frequency_cm-1": 990, "symmetry": "E", "allowed_in": "Raman and infrared", "gruneisen_parameter": 0.73, "slope_cm-1_per_GPa": 3.8, "kinetic_energy_and_motion": "O 97%; stretches B–O symmetrically"}, {"frequency_cm-1": 1023, "symmetry": "A1", "allowed_in": "Raman", "gruneisen_parameter": 0.74, "slope_cm-1_per_GPa": 4.0, "kinetic_energy_and_motion": "O 99%; stretches B–O symmetrically"}, {"frequency_cm-1": 1230, "symmetry": "E", "allowed_in": "Raman and infrared", "gruneisen_parameter": 0.8, "slope_cm-1_per_GPa": 5.2, "kinetic_energy_and_motion": "B 73%, O 26%; stretches B–O antisymmetrically"}, {"frequency_cm-1": 1269, "symmetry": "E", "allowed_in": "Raman and infrared", "gruneisen_parameter": 0.74, "slope_cm-1_per_GPa": 4.9, "kinetic_energy_and_motion": "B 67%, O 32%; stretches B–O antisymmetrically"}, {"frequency_cm-1": 1276, "symmetry": "A1", "allowed_in": "Raman", "gruneisen_parameter": 0.75, "slope_cm-1_per_GPa": 5.0, "kinetic_energy_and_motion": "B 72%, O 28%; stretches B–O antisymmetrically"}, {"frequency_cm-1": 1350, "symmetry": "A2", "allowed_in": "infrared", "gruneisen_parameter": 0.69, "slope_cm-1_per_GPa": 4.8, "kinetic_energy_and_motion": "B 72%, O 27%; stretches B–O antisymmetrically"}, {"frequency_cm-1": 1367, "symmetry": "E", "allowed_in": "Raman and infrared", "gruneisen_parameter": 0.7, "slope_cm-1_per_GPa": 5.0, "kinetic_energy_and_motion": "B 72%, O 27%; stretches B–O antisymmetrically"}], "bulk_modulus_GPa": 191, "percent_change_of_axes_for_1_percent_of_volume": {"a": 0.22, "c": 0.56}}, "ground_state": {"method": "r²SCAN", "program": "our DFT code", "energy_above_hull_meV_per_atom": 0, "magnetic_order_without_4f_moments": "none"}, "notes_on_the_results": {"notes": ["A separate calculation of its harmonic spectrum, by frozen waves, found no imaginary mode at its own wavevectors."]}, "run_times": {"this_property": ["Our DFT code, r²SCAN relaxation in a fixed cell, 5 runs (20 atoms, 208 k-points): from 12 s (2 steps) to 19 s (5 steps) on 16 vCPUs (AMD EPYC), summing to 78 s.", "Our DFT code, r²SCAN DFPT Γ-point phonons with their ground state, 3 runs (20 atoms, 4×4×4 k-mesh): 4.8 to 5.7 min each on 16 vCPUs (Intel Xeon), summing to 16 min.", "Together these used 4.7 vCPU-hours."]}}